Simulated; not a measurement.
{"formula": "CsAlMo2O8", "space_group": "P-3m1", "property": "lattice thermal conductivity", "of": {"temperature_K": 300}, "method": {"name": "harmonic phonons by finite displacements in r²SCAN", "program": "Our DFT code for the forces and phonopy 4.13 for the interpolation, with our own scripts for the force constants and sums", "known_error": "In our tests of r²SCAN, 11 of 136 crystals with a measured structure had an imaginary mode, and in 7 crystals whose lowest mode was at 20i to 73i cm⁻¹, VASP's lay within 9 cm⁻¹ of it."}, "notes": ["The remaining notes are on the crystal's structure and ground state.", "In a wide-gap oxide of Ti, V, Nb, Ta, Mo or W, the gap in r²SCAN is typically 0 to 15% below the measured edge of absorption, by our tests."], "caution": "Some of these results are doubtful; see the notes after them.", "values": {"conductivity_W_per_m_K": null}, "structure": {"cell": {"a": 5.579, "c": 8.07}, "sites": [["Cs", "1a", 0, 0, 0], ["Al", "1b", 0, 0, 0.5], ["Mo", "2d", "1/3", "2/3", 0.2957], ["O", "2d", "1/3", "2/3", 0.0821], ["O", "6i", 0.1584, 0.8416, 0.3629]], "relaxed_in": "r²SCAN", "starting_structure": "a measured one from the Crystallography Open Database"}, "ground_state": {"method": "r²SCAN", "program": "our DFT code", "energy_above_hull_meV_per_atom": 0, "magnetic_order": "none"}, "notes_on_the_results": {"notes": ["No conductivity was calculated, since the Boltzmann equation needs every phonon to be real.", "There are imaginary modes at 2 of the 4 wavevectors that were calculated. The lowest calculated mode is 37i cm⁻¹ at Γ. It has 100% of its kinetic energy on O, and moves the atoms mostly perpendicular to c. O moves furthest. So the crystal would distort at 0 K, unless zero-point motion prevents it. Heat can make such a structure stable, which harmonic phonons can't show."]}, "run_times": {"this_property": ["Our DFT code, r²SCAN single point, 13 runs (12 atoms, 4×4×4 k-mesh): 7 to 28 s each on 4 vCPUs (AMD EPYC), summing to 3.9 min.", "Our DFT code, r²SCAN single point, 29 runs (24 atoms, 32 k-points): 10 to 18 s each on 16 vCPUs (AMD EPYC), summing to 6.6 min.", "Our DFT code, r²SCAN DFPT permittivity and Born charges with their ground state (12 atoms, 48 k-points, further k-points of its own for the field's response): 11 s on 16 vCPUs (AMD EPYC).", "phonopy, phonon spectrum and thermal properties from given force constants (12 atoms): 7 s on 4 vCPUs (Intel Xeon).", "phonopy, phonon density of states from given force constants (12 atoms): 4 s on 4 vCPUs (Intel Xeon).", "Together these used 2.1 vCPU-hours."]}}